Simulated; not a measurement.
{"step": "CH3NCH2CH* → CH3N* + CH2CH*", "face": "NiSi(111)", "about": "Part of a network of reactions for the thermal atomic layer deposition of NiSi on itself. The slab was cut from the crystal at rev-vdW-DF2's lattice (a = 5.156, b = 3.364, c = 5.600 Å), and is 8.2 Å thick, with its lowest 57% of atoms held and Ni and Si outermost. In rev-vdW-DF2 it had the lowest surface energy, by only 1 to 3%, of 39 endings of 9 low-index faces that aren't polar, each in its smallest cell, at chemical potentials midway between those of the film's equilibria with its two neighbouring solids. In rev-vdW-DF2's tests of this slab with Cl, CO and an adatom, a finer k-mesh than the energies' moved an energy of adsorption by up to 0.01 eV (0.8%), a wider cell (where the site was the same) by 0.009 eV (0.7%), and more held layers by 0.03 eV (2.3%), where the percentages are of those energies' mean size.", "method": "Plane-wave PAW DFT in our DFT code. rev-vdW-DF2 made the structures and vibrations, from starts that learned potentials proposed, and r²SCAN+rVV10, optB88-vdW and RPBE are single points on those structures. optB88-vdW is close kin to rev-vdW-DF2, so their agreement shows little, and RPBE has no dispersion, so it binds large fragments too weakly. A star marks what is adsorbed. Each fragment is alone in its cell on a clean face, where a film that grows is crowded and rough. Energies are electronic, with no zero-point energy unless they say so. The slab is Ni42Si48, with its lowest 51 atoms held, in a cell of 1.16 nm² by 25 Å, with a dipole correction. Its k-mesh is 2×2 shifted for structures and 3×3 shifted for energies, which are extrapolated from a Gaussian smearing of 0.2 eV. Each energy had a search for lower electronic states. rev-vdW-DF2's also tested for a magnet, and the other methods have spin only where it found one. Wavenumbers are with the slab held still, so by the reduced mass the stretch of a bond to one of its atoms is too low, by up to about half where that atom is much the lighter. Reactants and products are each at their lowest found, and apart, from runs that aren't among those timed here. Atoms count as bonded within 1.22 times the sum of their covalent radii plus 0.1 Å, and hollows of different stacking aren't told apart.", "search": "The learned potential PET-MAD began 18 scans and 40 guesses with the bonds half made, and refined the lowest, which it also tried at 24 other places. Another learned potential climbed from 32 copies of the lowest tops. DFT tried 1 of the lowest paths, and a lower one may exist. Moves between sites and conformers are taken to be faster than the step. One calculator jumped between all these structures, which is the likely cause of any warning on its trajectory's energy.", "known_errors": ["Against 15 barriers of small molecules on Ru, Rh, Ir and NiAl, derived from measurements (three are those of functionals that match molecular beams, one of them RPBE), the mean absolute error was 0.41 eV (46% of the mean size) in rev-vdW-DF2, 0.50 (55%) in r²SCAN+rVV10, 0.35 (39%) in optB88-vdW and 0.16 (18%) in RPBE. On average rev-vdW-DF2 put the 7 from the gas 0.56 eV (77%) too low, the 5 splittings on the surface 0.29 eV (31%) too low and the 3 recombinations 0.28 eV (22%) too high. In rev-vdW-DF2, 29 differences between them of over 0.2 eV (0.87 on average) were 58% off, and 86% had the right sign. So rev-vdW-DF2 missed our pass mark (0.2 eV and 25%, with differences under 50% off and 85% right in sign). RPBE met it. Trends between faces are barely tested. No measured case had a halogen, a precursor or a large ligand, or was on Mo or a silicide.", "A random 162 steps were searched again on PET-MAD alone, about three times as hard and from another seed. In rev-vdW-DF2 its top was over 0.1 eV lower (about 14% of a typical barrier) in 24, and that much higher in 11. Only 10 of the lower ones were converged saddles that lead to the products, and those were at most 0.5 eV lower.", "As a test of the program alone, VASP made r²SCAN+rVV10 single points on the same structures for 1099 steps of smaller fragments without spin. Its barriers differed from our DFT code's by a mean 0.004 eV (0.6% of their mean size), and by at most 0.03."], "outcome": "The top is a saddle that was converged on DFT's forces, with a negative curvature along its mode. DFT relaxations from its two sides gave the structures before and after it. Those could stop at 0.05 eV/Å, so either may be a shelf and no true minimum.", "top_above_the_reactants_eV": {"rev-vdW-DF2": 1.33, "r²SCAN+rVV10": 1.44, "optB88-vdW": 1.3, "RPBE": 1.44, "range": "0.14 eV, 10% of their mean size (0.14 eV without RPBE)"}, "reaction_energy_eV": {"rev-vdW-DF2": -0.58, "r²SCAN+rVV10": -0.7, "optB88-vdW": -0.6, "RPBE": -0.51, "range": "0.19 eV, 32% of their mean size (0.12 eV without RPBE)", "signs": "agree"}, "rates": {"about": "By transition-state theory, at kT/h over the highest in free energy of the top and the two sides, with no tunnelling, diffusion or count of equivalent paths. Where two fragments meet, a constant is per site, and is to be multiplied by both coverages. The adsorbate's atoms vibrate harmonically on a rigid slab, with imaginary modes and those under 50 cm⁻¹ raised to that, which understates the entropy of what is loosely bound.", "°C": [200, 300, 400], "forward": {"rev-vdW-DF2_zero_point_change_to_the_top_eV": -0.09, "rev-vdW-DF2_prefactor_over_the_top_at_300_°C_per_s": "7.9e+12", "log10_rate_constant_per_s": {"rev-vdW-DF2": [-0.5, 1.9, 3.6], "r²SCAN+rVV10": [-1.6, 1.0, 2.8], "optB88-vdW": [-0.2, 2.2, 3.8], "RPBE": [-1.6, 1.0, 2.8], "range": [1.4, 1.2, 1.0], "range_without_RPBE": [1.4, 1.2, 1.0]}}, "backward": {"rev-vdW-DF2_zero_point_change_to_the_top_eV": -0.01, "rev-vdW-DF2_prefactor_over_the_top_at_300_°C_per_s": "1.0e+13", "log10_rate_constant_per_s": {"rev-vdW-DF2": [-7.3, -3.7, -1.2], "r²SCAN+rVV10": [-9.6, -5.6, -2.8], "optB88-vdW": [-7.1, -3.6, -1.1], "RPBE": [-7.7, -4.0, -1.5], "range": [2.5, 2.0, 1.7], "range_without_RPBE": [2.5, 2.0, 1.7]}}}, "in_rev-vdW-DF2": {"apart": {"CH3NCH2CH*": "C to 2 Si; N to 1 Si", "CH3N*": "N to 2 Si", "CH2CH*": "C to 2 Si; C to 1 Si"}, "along_the_path": {"before": {"eV_against_the_top_on_the_structures_mesh": -0.8, "parting_C3–N6_Å": 1.51, "bonded": "C to 1 Ni and 1 Si; N to 2 Si"}, "top": {"eV_against_the_top_on_the_structures_mesh": 0.0, "parting_C3–N6_Å": 2.04, "bonded": "C to 1 Si; N to 2 Si"}, "after": {"eV_against_the_top_on_the_structures_mesh": -1.03, "parting_C3–N6_Å": 3.73, "bonded": "C to 1 Si; N to 2 Si"}}, "at_the_top": {"bonds_to_the_slab_Å": {"C1–Si(s)": [1.82], "N6–Si(s)": [1.84, 1.86]}, "own_bonds_Å": {"C1–C3": 1.4, "N6–C7": 1.47}, "bader_charge_e": -1.96, "bader_charges_e": {"C1": -0.86, "C3": 0.06, "N6": -1.62, "C7": 0.32}, "work_function_eV": {"clean": 4.92, "with_it": 4.33}, "largest_move_of_a_slab_atom_Å": 0.16, "wavenumbers_cm-1": "461i 104 157 166 193 246 323 386 400 507 575 595 867 985 1023 1052 1088 1109 1180 1270 1390 1422 1423 1451 2893 2954 2985 2992 3034 3071", "structure_Å": "C1 0.00 0.00 1.62; H2 0.88 -0.37 2.15; C3 -1.25 -0.18 2.22; H4 -2.01 0.61 2.16; H5 -1.31 -0.77 3.14; N6 -2.48 -1.33 1.06; C7 -3.26 -2.01 2.10; H8 -4.03 -2.68 1.68; H9 -2.59 -2.62 2.73; H10 -3.77 -1.27 2.73; Si(s) 0.12 0.80 -0.02; Si(s) -3.20 -0.18 -0.20; Si(s) -1.46 -2.22 -0.19"}}, "run_times": ["a search for a fragment's poses with the learned potential PET-MAD (100 atoms): 689 s on 16 vCPUs (AMD EPYC).", "a search for a step's saddles with the learned potential PET-MAD (100 atoms): 1,183 s on 16 vCPUs (AMD EPYC).", "rev-vdW-DF2 search for a saddle and its ends in our DFT code, with the learned potential PET-MAD choosing the steps (100 atoms): 639 s on 16 vCPUs (AMD EPYC).", "rev-vdW-DF2 relaxation of a slab in our DFT code (90 atoms): 40 s on 16 vCPUs (AMD EPYC).", "rev-vdW-DF2 single point on a slab in our DFT code, with a search for lower electronic states, 3 runs (90 to 100 atoms): 27 to 596 s each on 16 vCPUs (AMD EPYC).", "r²SCAN+rVV10 single point on a slab in our DFT code, with a search for lower electronic states, 2 runs (90 to 100 atoms): 126 to 225 s each on 16 vCPUs (AMD EPYC).", "optB88-vdW single point on a slab in our DFT code, with a search for lower electronic states, 2 runs (90 to 100 atoms): 44 to 94 s each on 16 vCPUs (AMD EPYC).", "RPBE single point on a slab in our DFT code, with a search for lower electronic states, 2 runs (90 to 100 atoms): 29 to 96 s each on 16 vCPUs (AMD EPYC).", "searches for saddles and their ends with a learned potential, and not DFT (100 atoms): 26 s on one shared H100.", "rev-vdW-DF2 force constants of an adsorbate by finite differences in our DFT code, 2 runs (100 atoms): 725 to 891 s each on 16 vCPUs (AMD EPYC)."]}